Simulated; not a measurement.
{"formula": "MgPd3Au2", "space_group": "P-62m", "property": "plasma frequency and Fermi velocity", "method": {"name": "r²SCAN", "program": "The DFT code and BoltzTraP2 26.3.1", "known_error": "In our tests on 28 metals, its plasma frequencies missed the measured ones by 13% in the median and were mostly too high, most of all in the magnets Fe and FeSn, at 1.7 and 2.6 times the measured."}, "notes": ["BoltzTraP2 interpolated the bands from 440 irreducible k-points. The sums over the Fermi surface are at 300 K, without spin–orbit coupling. The plasma frequency is Drude's, unscreened. All electrons are taken to have one mean free path λ, which isn't calculated. Correlations that make electrons heavier are left out."], "structure": {"cell": {"a": 4.918, "c": 4.581}, "sites": [["Mg", "1a", 0, 0, 0], ["Pd", "3g", 0.3367, 0, 0.5], ["Au", "2c", "1/3", "2/3", 0]], "relaxed_in": "r²SCAN", "starting_structure": "a calculated one, made by putting other elements into a structure from the Materials Project or the Crystallography Open Database and relaxing it with the learned potential PET-OMat"}, "values": {"plasma_frequency_eV": 5.5, "rms_fermi_velocity_1e5_m_per_s": 7.17, "resistivity_times_mean_free_path_1e-16_ohm_m2": 12.1, "lowest_plasma_frequency_eV": 5.2, "highest_plasma_frequency_eV": 5.65, "resistivity_times_mean_free_path_along_best_axis_1e-16_ohm_m2": 10.9, "resistivity_times_mean_free_path_along_worst_axis_1e-16_ohm_m2": 15.5}, "ground_state": {"method": "r²SCAN", "program": "dft", "energy_above_hull_meV_per_atom": 53, "magnetic_order": "none"}, "notes_on_the_results": {"notes": ["The plasma frequency is 5.65 eV in the ab plane and 5.20 along c, with a root mean square of 5.50. On their own k-mesh, these sums have 0.36 states per eV and atom at the Fermi level.", "The resistivity times λ is 10.9 × 10⁻¹⁶ Ω m² in the ab plane and 15.5 along c, with a harmonic mean of 12.1.", "The remaining notes are on the crystal's structure and ground state.", "The crystal lies 53 meV per atom above another structure of this formula, one built by analogy with a form of Pd₃Au₂Cd, in space group Cmmm."]}, "run_times": {"this_property": ["r²SCAN single point with band energies, 4 runs (6 atoms, 576 k-points): from 15 s (bands at 84 k-points) to 41 s (bands at 320 k-points) on 4 vCPUs (AMD EPYC), summing to 1.9 min.", "r²SCAN single point with band energies (6 atoms, 576 k-points, bands at 440 k-points): 15 s on 16 vCPUs (Intel Xeon).", "BoltzTraP2, band interpolation and Boltzmann transport, 3 runs (6 atoms, 6 bands): from 15 s (84 irreducible k-points) to 16 s (192 irreducible k-points) on 4 vCPUs (AMD EPYC), summing to 46 s.", "Together these used 15 vCPU-minutes."]}}